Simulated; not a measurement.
{"formula": "LaAuAl5", "space_group": "P4/mmm", "property": "electric field gradients and quadrupole couplings", "method": {"name": "r²SCAN", "program": "dft", "known_error": "In our tests on 74 crystals, 83 quadrupole couplings of various elements lay typically 10% from the measured ones, and within 25% four times in five, though small ones can be far off."}, "notes": ["Spin–orbit coupling is left out, which can move the gradients at and beside Au. In our tests it moved some heavy elements' by next to nothing, and Bi's in Bi₂Se₃ by over half."], "caution": "Some of these results are doubtful; see the notes after them.", "structure": {"cell": {"a": 4.447, "c": 7.113}, "sites": [["La", "1a", 0, 0, 0], ["Au", "1b", 0, 0, 0.5], ["Al", "1c", 0.5, 0.5, 0], ["Al", "4i", 0, 0.5, 0.2992]], "relaxed_in": "r²SCAN", "starting_structure": "a guess, made by putting other elements into a known structure and scaling its cell"}, "values": {"sites": null}, "ground_state": {"method": "r²SCAN", "program": "dft", "energy_above_hull_meV_per_atom": 185, "magnetic_order": "none"}, "notes_on_the_results": {"notes": ["The gradients are for atoms at rest. Vzz is the tensor's principal value of largest size, in 10²¹ V/m², and η its asymmetry. C_Q is the size of eQVzz/h, for ¹⁹⁷Au, which has spin 3/2 and Q = +547 mb (Stone, IAEA, INDC(NDS)-0833, 2021). A site's number counts its element's sites in the structure's order. None is given as a value, since a gradient at Au didn't settle.", "The gradient at Au didn't settle, since its Vzz of about +0.43 changes by 0.20 on a coarser mesh of k-points.", "Vzz at other sites: La +3.37, Al1 +1.51, Al2 +3.25.", "At another element's site that isn't called unsure, a coarser mesh of k-points may change the gradient by up to a quarter, or by 0.04 × 10²¹ V/m² where it is small."]}, "run_times": {"this_property": ["r²SCAN single point with electric field gradients (7 atoms, 2,592 k-points, 800 eV cutoff): 27 s on 16 vCPUs (AMD EPYC).", "r²SCAN single point with electric field gradients (7 atoms, 1,372 k-points, 800 eV cutoff): 58 s on 4 vCPUs (AMD EPYC).", "Together these used 11 vCPU-minutes."]}}